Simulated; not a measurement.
{"molecule": "HfOCl2", "what": "How dichlorooxohafnium ionises, takes up an electron and breaks into ions, in the gas", "formula": "Cl2HfO", "about": "Each species is calculated as one molecule in vacuum, in its lowest form found. Molecules are chosen to fill series, and some have never been made.", "series": ["The ions of MOCl2, in the gas", "The ions of Hf(O)X2, in the gas", "The ions of HfOClₙ, in the gas", "Ions by the loss of O from MOCl2, in the gas", "Ions by the loss of O from Hf(O)X2, in the gas", "Ions by the loss of O from HfOClₙ, in the gas", "Ions by the loss of Cl from MOCl2, in the gas", "Ions by the loss of X from Hf(O)X2, in the gas"], "method": {"program": "PySCF 2.15.1, with density fitting. Our own code converges most of its orbitals, by direct minimisation, moves the atoms, and does some of its sums in a faster order.", "structures": "Relaxed in ωB97X-D3(BJ) and def2-TZVP (def2-SVP on C and H past 12 atoms), with core potentials beyond Kr, and with diffuse s and p functions for an anion. Differences of its forces gave the harmonic vibrations. Hirshfeld's charges and spins rest on spherical, spin-restricted Hartree–Fock atoms in their ground configurations, with fractional fillings.", "search": "A neutral's shapes, conformers and spins were searched with the learned potential OrbMol-v2, and then with DFT. Each ion was relaxed in its likely spins, first in def2-SVP, from the neutral's structure, from forms that the potential proposed and, with up to 8 atoms, from stretched and bent ones. It's the lowest form that any start reached, even if its bonds changed. Other isomers weren't searched for, and may lie lower.", "energies": "Differences of single points on those structures, with all electrons and scalar relativity (X2C), in x2c-TZVPPall with diffuse s, p and d functions (on H, x2c-TZVPall with a diffuse s). Each electronic state is the lowest found in ωB97X-D3(BJ), and the other methods start from it. Open shells are unrestricted, and so is a singlet where that was found to lower it. The main method is ωB97M-V, whose VV10 term is added after convergence, and B2GP-PLYP is a double hybrid. Each species has the spin that is lowest in ωB97M-V, unless all three other functionals put another lower. PBE0, and r²SCAN more so, tend to spread a hole or an extra electron too widely, which makes such ions too stable. An anion counts only if it holds its electron, in ωB97M-V and at its own structure, since the energy of one that doesn't depends on the basis.", "CCSD(T)": "On BHandHLYP's determinant of the same state, in x2c-QZVPPall with diffuse s to f functions (on H, x2c-TZVPPall with diffuse s and p). The empty orbitals are cut to the natural ones with fillings over about 10⁻⁴, and MP2 adds the rest. The valence is correlated, with the outer core of groups 1 to 12 and the filled d shell of groups 13 and 14. It isn't extrapolated to a complete basis.", "shared_terms": "Every method's value includes the same spin–orbit shift, from two-component X2C with Boettger's screening, in a split-valence basis, with 30% exact and 70% non-collinear Slater exchange, whose spin part is scaled where a transition metal's spin would otherwise change. In tests that scaling itself lowered a state by up to 0.14 eV (2% of an ionisation energy), and which states had it isn't recorded. The shift can also miss much of a degenerate level's lowering, which matters most in small radicals of heavy metals. Adiabatic values and thresholds are for 0 K, with the same unscaled zero-point energies. Vertical ones have none. An affinity is positive where the anion lies below the neutral.", "neutrals_whose_search_was_refined_in_PBE0-D3(BJ)_in_dft": ["HfCl2"]}, "checks_against_measurements": ["On 24 measured vertical ionisation energies of transition metals' compounds (d⁰ and d¹⁰ halides and oxides, metallocenes and two carbonyls), ωB97M-V is off by a mean of 0.22 eV (2.3%), which passes the limit of 5% that was set beforehand, as do its trends. It had no case like this one, so this counts as unchecked.", "On 23 measured adiabatic ionisation energies of transition metals' compounds (small oxides, carbonyls, Cp compounds and three monofluorides), ωB97M-V is off by a mean of 0.22 eV (2.9%), which passes the limit of 5% that was set beforehand, as do its trends. It had no case like this one, so this counts as unchecked.", "On 36 measured adiabatic electron affinities of transition metals' compounds (mostly oxides and carbonyls, with only two halides), ωB97M-V is off by a mean of 0.20 eV (9.8%), which passes the limit of 12% that was set beforehand, as do its trends. It had no case like this one, so this counts as unchecked.", "On 14 measured vertical detachment energies (two thirds of them of metal halides' closed-shell anions), ωB97M-V is off by a mean of 0.13 eV (2.7%), but that is too few to judge. It gave no value for 1 more. Its mean signed error is -2.0%, and its largest is 0.22 eV. Its differences between related molecules are 17% off, and 5 of the 5 that are clearly not zero have the right sign. The other methods' mean errors are PBE0-D3(BJ) 11.1% on 14, r²SCAN-D4 15.0% on 14, B2GP-PLYP-D3(BJ) 5.4% on 14, CCSD(T) 1.2% on 14.", "On 16 measured thresholds of dissociative ionisation (of halomethanes, three hydrides and three carbonyls), ωB97M-V is off by a mean of 0.25 eV (2.1%), which passes the limit of 3% that was set beforehand, as do its trends. It had no case like this one, so this counts as unchecked.", "Vertical affinities and the other thresholds have no check of their own."], "check_of_the_search": "120 of these molecules, of up to 25 atoms, were drawn at random and calculated again from other starts, with twice the search. Of 63 main-group ones, 59 kept their ionisation energies and adiabatic affinity within 0.05 eV (about 0.5% of an ionisation energy), and in 1 a value changed by over 0.2 eV or only one search found the ion. Of 57 with a transition metal, 54 kept their ionisation energies and adiabatic affinity within 0.05 eV (about 0.5% of an ionisation energy), and in none a value changed by over 0.2 eV or only one search found the ion.", "check_in_a_second_code": "Psi4 1.11 repeated ωB97M-V's single points for 56 small molecules drawn at random, from its own first guess and with no search for the electronic state. Of 99 adiabatic ionisation energies and affinities, 88 agree within 0.02 eV (about 0.2% of an ionisation energy, or 1% of an affinity), and 9 differ by over 0.1 eV. In 8 of those Psi4's total energies are the higher, as they would be if it stopped in a higher state. The median difference is 0.3 meV. ", "doubts": ["Some of these results are doubtful; see the notes after them."], "ionisation": {"vertical_ionisation_energy": {"eV": {"ωB97M-V": 11.06, "PBE0-D3(BJ)": 10.79, "r²SCAN-D4": 10.61, "B2GP-PLYP-D3(BJ)": 11.31, "CCSD(T)": 11.28}, "agreement": "They agree on its sign, and span 0.70 eV (6% of ωB97M-V's).", "of_which_eV": {"spin–orbit": 0.0}}, "adiabatic_ionisation_energy": {"eV": {"ωB97M-V": 10.28, "PBE0-D3(BJ)": 10.14, "r²SCAN-D4": 10.11, "B2GP-PLYP-D3(BJ)": 10.46, "CCSD(T)": 10.46}, "agreement": "They agree on its sign, and span 0.35 eV (3% of ωB97M-V's).", "of_which_eV": {"zero-point": -0.01, "spin–orbit": 0.0}}, "the_ion's_relaxation_from_the_neutral's_structure_in_ωB97M-V_eV": -0.77, "the_orbital_that_is_emptied_in_ωB97M-V": {"percent_on": {"O 2p": 72, "Cl 3p": 19, "Hf 5d": 7}, "rms_radius_Å": 1.6, "without_that_electron_it_is_a": "doublet"}}, "attachment": {"vertical_electron_affinity": {"eV": {"ωB97M-V": 2.02, "PBE0-D3(BJ)": 2.12, "r²SCAN-D4": 2.17, "B2GP-PLYP-D3(BJ)": 2.04, "CCSD(T)": 2.05}, "agreement": "They agree on its sign, and span 0.15 eV (7% of ωB97M-V's).", "of_which_eV": {"spin–orbit": 0.01}}, "adiabatic_electron_affinity": {"eV": {"ωB97M-V": 2.08, "PBE0-D3(BJ)": 2.16, "r²SCAN-D4": 2.21, "B2GP-PLYP-D3(BJ)": 2.13, "CCSD(T)": 2.17}, "agreement": "They agree on its sign, and span 0.13 eV (6% of ωB97M-V's).", "of_which_eV": {"zero-point": 0.01, "spin–orbit": -0.01}}, "anion's_vertical_detachment_energy": {"eV": {"ωB97M-V": 2.24, "PBE0-D3(BJ)": 2.33, "r²SCAN-D4": 2.37, "B2GP-PLYP-D3(BJ)": 2.24, "CCSD(T)": 2.26}, "agreement": "They agree on its sign, and span 0.13 eV (6% of ωB97M-V's).", "of_which_eV": {"spin–orbit": 0.01}}, "the_ion's_relaxation_from_the_neutral's_structure_in_ωB97M-V_eV": -0.06, "the_extra_electron's_orbital_in_the_relaxed_anion_in_ωB97M-V": {"percent_on": {"Hf 5d": 45, "Hf 6s": 42, "beyond the free atoms' filled and partly filled shells": 10}, "rms_radius_Å": 1.9, "without_that_electron_it_is_a": "singlet"}}, "breaking": {"a_threshold_is": "The least energy that an electron has to bring, for two parts at rest in their lowest forms. An ion can appear later than that, since no barrier or rate of breaking is calculated, and attachment happens only at the molecule's resonances, which aren't calculated either. A negative threshold means that the step gives out energy. To break a bond into neutrals or an ion pair, an electron usually has to excite the molecule first, which can take several eV more than the energy given. Only the breaks that are listed were calculated, and another, such as one within a ligand or the loss of H2 or HX, may need less.", "breaks": [{"parts": [{"species": "HfCl2", "name": "hafnium dichloride", "spins": {"HfCl2": "singlet", "HfCl2⁺": "doublet", "HfCl2⁻": "doublet"}, "in_ωB97M-V_eV": {"adiabatic ionisation energy": 7.66, "adiabatic electron affinity": 1.25}}, {"species": "O", "name": "oxygen atom", "spins": {"O": "triplet", "O⁺": "quartet", "O⁻": "doublet"}, "in_ωB97M-V_eV": {"adiabatic ionisation energy": 13.79, "adiabatic electron affinity": 1.47}}], "thresholds": [{"bond dissociation energy at 0 K": "HfOCl2 → HfCl2 + O", "eV": {"ωB97M-V": 7.08, "PBE0-D3(BJ)": 7.16, "r²SCAN-D4": 7.45, "B2GP-PLYP-D3(BJ)": 7.35, "CCSD(T)": 7.24}, "agreement": "They agree on its sign, and span 0.37 eV (5% of ωB97M-V's).", "of_which_eV": {"zero-point": -0.08, "spin–orbit": -0.01}}, {"dissociative ionisation": "e⁻ + HfOCl2 → HfCl2⁺ + O + 2 e⁻", "eV": {"ωB97M-V": 14.74, "PBE0-D3(BJ)": 14.56, "r²SCAN-D4": 14.8, "B2GP-PLYP-D3(BJ)": 14.82, "CCSD(T)": 14.86}, "agreement": "They agree on its sign, and span 0.30 eV (2% of ωB97M-V's).", "of_which_eV": {"zero-point": -0.07, "spin–orbit": 0.04}, "dissociation_energy_of_HfOCl2⁺_into_these_in_ωB97M-V_eV": 4.46}, {"dissociative ionisation": "e⁻ + HfOCl2 → HfCl2 + O⁺ + 2 e⁻", "eV": {"ωB97M-V": 20.87, "PBE0-D3(BJ)": 20.99, "r²SCAN-D4": 21.14, "B2GP-PLYP-D3(BJ)": 21.0, "CCSD(T)": 20.74}, "agreement": "They agree on its sign, and span 0.40 eV (2% of ωB97M-V's).", "of_which_eV": {"zero-point": -0.08, "spin–orbit": -0.01}, "dissociation_energy_of_HfOCl2⁺_into_these_in_ωB97M-V_eV": 10.58}, {"dissociative attachment": "e⁻ + HfOCl2 → HfCl2⁻ + O", "eV": {"ωB97M-V": 5.83, "PBE0-D3(BJ)": 5.88, "r²SCAN-D4": 6.21, "B2GP-PLYP-D3(BJ)": 6.0, "CCSD(T)": 5.9}, "agreement": "They agree on its sign, and span 0.38 eV (7% of ωB97M-V's).", "of_which_eV": {"zero-point": -0.08, "spin–orbit": -0.05}, "dissociation_energy_of_HfOCl2⁻_into_these_in_ωB97M-V_eV": 7.91}, {"dissociative attachment": "e⁻ + HfOCl2 → HfCl2 + O⁻", "eV": {"ωB97M-V": 5.61, "PBE0-D3(BJ)": 5.79, "r²SCAN-D4": 5.96, "B2GP-PLYP-D3(BJ)": 5.98, "CCSD(T)": 5.85}, "agreement": "They agree on its sign, and span 0.37 eV (7% of ωB97M-V's).", "of_which_eV": {"zero-point": -0.08, "spin–orbit": -0.01}, "dissociation_energy_of_HfOCl2⁻_into_these_in_ωB97M-V_eV": 7.69}, {"ion pair": "e⁻ + HfOCl2 → HfCl2⁺ + O⁻ + e⁻", "eV": {"ωB97M-V": 13.27, "PBE0-D3(BJ)": 13.2, "r²SCAN-D4": 13.31, "B2GP-PLYP-D3(BJ)": 13.44, "CCSD(T)": 13.46}, "agreement": "They agree on its sign, and span 0.26 eV (2% of ωB97M-V's).", "of_which_eV": {"zero-point": -0.07, "spin–orbit": 0.03}}]}, {"parts": [{"species": "HfOCl", "name": "chlorooxohafnium", "spins": {"HfOCl": "doublet", "HfOCl⁺": "singlet", "HfOCl⁻": "singlet"}, "in_ωB97M-V_eV": {"adiabatic ionisation energy": 7.64, "adiabatic electron affinity": 2.0}}, {"species": "Cl", "name": "chlorine atom", "spins": {"Cl": "doublet", "Cl⁺": "triplet", "Cl⁻": "singlet"}, "in_ωB97M-V_eV": {"adiabatic ionisation energy": 12.99, "adiabatic electron affinity": 3.59}}], "thresholds": [{"bond dissociation energy at 0 K": "HfOCl2 → HfOCl + Cl", "eV": {"ωB97M-V": 5.04, "PBE0-D3(BJ)": 4.88, "r²SCAN-D4": 4.96, "B2GP-PLYP-D3(BJ)": 4.93, "CCSD(T)": 4.95}, "agreement": "They agree on its sign, and span 0.16 eV (3% of ωB97M-V's).", "of_which_eV": {"zero-point": -0.03, "spin–orbit": -0.03}}, {"dissociative ionisation": "e⁻ + HfOCl2 → HfOCl⁺ + Cl + 2 e⁻", "eV": {"ωB97M-V": 12.67, "PBE0-D3(BJ)": 12.58, "r²SCAN-D4": 12.67, "B2GP-PLYP-D3(BJ)": 12.6, "CCSD(T)": 12.58}, "agreement": "They agree on its sign, and span 0.09 eV (1% of ωB97M-V's).", "of_which_eV": {"zero-point": -0.02, "spin–orbit": -0.04}, "dissociation_energy_of_HfOCl2⁺_into_these_in_ωB97M-V_eV": 2.39}, {"dissociative ionisation": "e⁻ + HfOCl2 → HfOCl + Cl⁺ + 2 e⁻", "eV": {"ωB97M-V": 18.02, "PBE0-D3(BJ)": 17.85, "r²SCAN-D4": 17.99, "B2GP-PLYP-D3(BJ)": 17.82, "CCSD(T)": 17.85}, "agreement": "They agree on its sign, and span 0.20 eV (1% of ωB97M-V's).", "of_which_eV": {"zero-point": -0.03, "spin–orbit": 0.0}, "dissociation_energy_of_HfOCl2⁺_into_these_in_ωB97M-V_eV": 7.74}, {"dissociative attachment": "e⁻ + HfOCl2 → HfOCl⁻ + Cl", "eV": {"ωB97M-V": 3.04, "PBE0-D3(BJ)": 3.09, "r²SCAN-D4": 3.33, "B2GP-PLYP-D3(BJ)": 3.03, "CCSD(T)": 2.82}, "agreement": "They agree on its sign, and span 0.51 eV (17% of ωB97M-V's).", "of_which_eV": {"zero-point": -0.04, "spin–orbit": -0.02}, "dissociation_energy_of_HfOCl2⁻_into_these_in_ωB97M-V_eV": 5.12}, {"dissociative attachment": "e⁻ + HfOCl2 → HfOCl + Cl⁻", "eV": {"ωB97M-V": 1.45, "PBE0-D3(BJ)": 1.36, "r²SCAN-D4": 1.39, "B2GP-PLYP-D3(BJ)": 1.43, "CCSD(T)": 1.43}, "agreement": "They agree on its sign, and span 0.09 eV (6% of ωB97M-V's).", "of_which_eV": {"zero-point": -0.03, "spin–orbit": 0.01}, "dissociation_energy_of_HfOCl2⁻_into_these_in_ωB97M-V_eV": 3.53}, {"ion pair": "e⁻ + HfOCl2 → HfOCl⁺ + Cl⁻ + e⁻", "eV": {"ωB97M-V": 9.09, "PBE0-D3(BJ)": 9.06, "r²SCAN-D4": 9.1, "B2GP-PLYP-D3(BJ)": 9.09, "CCSD(T)": 9.06}, "agreement": "They agree on its sign, and span 0.04 eV (0% of ωB97M-V's).", "of_which_eV": {"zero-point": -0.02, "spin–orbit": 0.0}}]}], "notes": ["In ωB97M-V the lowest dissociative ionisation here is e⁻ + HfOCl2 → HfOCl⁺ + Cl + 2 e⁻, at 12.67 eV. It's the lowest in the other methods too.", "In ωB97M-V the lowest dissociative attachment here is e⁻ + HfOCl2 → HfOCl + Cl⁻, at 1.45 eV. It's the lowest in the other methods too."]}, "structures": [{"species": "HfOCl2", "spin": "singlet", "starts_relaxed": {"by the learned potential": 16, "by DFT": 5}, "in_ωB97X-D3(BJ)": {"parts": [{"part": "Hf", "count": 1, "Hirshfeld_charge_e": 0.93}, {"part": "O", "count": 1, "distances_Å": {"Hf–O": 1.741}, "Hirshfeld_charge_e": -0.48}, {"part": "Cl", "count": 2, "distances_Å": {"Hf–Cl": 2.37}, "Hirshfeld_charge_e": -0.23}], "angles_degrees": {"Cl–Hf–Cl": [124], "Cl–Hf–O": [115]}, "zero_point_energy_eV": 0.128, "harmonic_wavenumbers_cm⁻¹": "42 99 194 366 390 968", "atoms_Å": "Hf 0.000 0.000 0.000; O -0.571 1.083 -1.238; Cl 0.876 1.074 1.923; Cl 0.733 -2.107 -0.799"}}, {"species": "HfOCl2⁺", "spin": "doublet", "⟨S²⟩_in_ωB97M-V": 0.76, "starts_relaxed": {"by the learned potential": 20, "by DFT": 8}, "in_ωB97X-D3(BJ)": {"parts": [{"part": "Hf", "count": 1, "Hirshfeld_charge_e": 1.17, "Hirshfeld_spin": 0.03}, {"part": "O", "count": 1, "distances_Å": {"Hf–O": 1.925}, "Hirshfeld_charge_e": -0.14, "Hirshfeld_spin": 0.91}, {"part": "Cl", "count": 2, "distances_Å": {"Hf–Cl": 2.256}, "Hirshfeld_charge_e": -0.02, "Hirshfeld_spin": 0.03}], "angles_degrees": {"Cl–Hf–Cl": [114], "Cl–Hf–O": [108]}, "zero_point_energy_eV": 0.119, "harmonic_wavenumbers_cm⁻¹": "86 101 138 448 454 697", "atoms_Å": "Hf 0.000 0.000 0.000; O -0.591 1.361 -1.227; Cl 0.935 1.036 1.772; Cl 1.404 -1.366 -1.119"}}, {"species": "HfOCl2⁻", "spin": "doublet", "⟨S²⟩_in_ωB97M-V": 0.75, "starts_relaxed": {"by the learned potential": 20, "by DFT": 8}, "in_ωB97X-D3(BJ)": {"parts": [{"part": "Hf", "count": 1, "Hirshfeld_charge_e": 0.29, "Hirshfeld_spin": 0.94}, {"part": "O", "count": 1, "distances_Å": {"Hf–O": 1.776}, "Hirshfeld_charge_e": -0.58, "Hirshfeld_spin": 0.0}, {"part": "Cl", "count": 2, "distances_Å": {"Hf–Cl": 2.445}, "Hirshfeld_charge_e": -0.35, "Hirshfeld_spin": 0.03}], "angles_degrees": {"Cl–Hf–Cl": [120], "Cl–Hf–O": [114]}, "zero_point_energy_eV": 0.115, "harmonic_wavenumbers_cm⁻¹": "60 98 182 304 321 895", "atoms_Å": "Hf 0.000 0.000 0.000; O -0.474 1.216 -1.205; Cl 1.015 0.953 2.010; Cl 0.879 -2.063 -0.974"}}], "notes_on_the_results": {"doubts": ["In the reference determinant of CCSD(T), HfCl2 is a mixture of spins (⟨S²⟩ is 0.51, against 0.00 for a pure singlet), which makes CCSD(T) and B2GP-PLYP-D3(BJ) less sure."]}, "run_times": ["search over shapes, conformers and spins, with the learned potential OrbMol-v2, 2 runs (3 to 4 atoms): 12 to 15 s each on 4 vCPUs (AMD EPYC).", "ωB97X-D3(BJ) relaxations of a neutral species, with its vibrations, and its single points in four functionals and with spin–orbit coupling, and its ions at that structure, its Hartree–Fock orbitals and its dipole in small fields, in PySCF, 5 runs (1 to 4 atoms): 20 to 660 s each on 4 vCPUs (AMD EPYC).", "CCSD(T) in a quadruple-zeta basis, in PySCF, 12 runs (3 to 4 atoms): 64 to 896 s each on 8 vCPUs (AMD EPYC, Intel Xeon).", "search over the ions' shapes, conformers and spins, with the learned potential OrbMol-v2, 3 runs (3 to 4 atoms): 16 to 26 s each on 4 vCPUs (AMD EPYC).", "ωB97X-D3(BJ) relaxations of a cation, with its vibrations, and its single points in four functionals and with spin–orbit coupling, in PySCF, 5 runs (1 to 4 atoms): 7 to 518 s each on 4 vCPUs (AMD EPYC).", "ωB97X-D3(BJ) relaxations of an anion, with its vibrations, and its single points in four functionals and with spin–orbit coupling, in PySCF, 5 runs (1 to 4 atoms): 10 to 503 s each on 4 vCPUs (AMD EPYC).", "CCSD(T) in a quadruple-zeta basis, in PySCF, 6 runs (1 atoms): 5 to 10 s each on 4 vCPUs (AMD EPYC)."]}